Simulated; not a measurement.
{"material": "amorphous SiO₂/largely crystalline HfO₂ with an oxide layer of 75% Al and 25% P", "family": "dipole layers between amorphous silica and largely crystalline hafnia", "design": {"dopant": "Al", "codopant": "P", "share": 25}, "added_cations_1e14_per_cm2": {"Al": 5.44, "P": 1.81}, "method": "Learned potentials made this structure. NEP89 quenched the two films, and PET-MAD relaxed them, and then, with every mass set to 25 u, melted the middle of the stack at 5000 K, held it at 3200 K for 4.5 ps, cooled it to 1400 K in 9 ps and then to 100 K, and relaxed it. r²SCAN at 500 eV (PAW, Γ point, dipole correction) then relaxed it for up to 12 steps, towards 0.12 eV/Å. Atoms tagged 0 stayed where the potentials put them, and those tagged 2 moved as one body. The undoped stacks' and crystalline oxides' values were calculated beforehand in the DFT code, with the same PAW files. A threshold shift is the vacuum step of a blank, which is the same stack with a layer of HfO₂, less this stack's. In trials with P alone, no chain of bonds joined the silica to the hafnia in 3 of 16 cells. The shift of such a cell is that of two separate faces with the oxide between them, and not of a bonded gate stack.", "check_against_measurements": "This method missed its check: for six elements, differences between mean shifts were 0.32 V off, where 0.25 was allowed and predicting no change gives 0.44. That supports a large change's direction, and not its size. The other quantities are unchecked. Measured with Al alone, in other stacks: +40 mV for each 10¹⁴/cm² (Suarez-Segovia et al., IEEE Electron Device Letters), and +0.12 V for 0.56 nm of its oxide (Zheng et al., IEEE Transactions on Electron Devices, 2022). No measured shift was compared for P.", "limits": "There is no silicon channel, gate metal or fixed charge, and the layer was put at the interface by hand. The potentials have no explicit long-range electrostatics. PET-MAD's energies favour large dipoles more than r²SCAN's do, so it probably exaggerates differences between layers. The slab's free faces can set its gap. The melt's height is fixed by an assumed volume for each oxide, which the added thickness mostly repeats.", "note": "This is one small glass. Its step scatters from glass to glass by 0.6 to 1.2 V, depending on the layer, so only the mean of many is a prediction. A state's shares are as the DFT code divides it among the atoms, and another division would give other shares.", "zero_of_the_shifts": "The blank only adds HfO₂ to HfO₂, which should shift nothing, yet its vacuum step lies 0.26 ± 0.05 V from that of the stack with no layer, for an unknown cause. So the zero of these shifts is unsure by about that much, and those from the blank were mostly more negative than the measured ones.", "threshold_shift_of_all_cells_V": {"mean": 0.041, "standard_error": 0.094, "cells": 127, "mean_from_the_stack_with_no_layer": 0.302}, "r2SCAN": {"vacuum_step_hafnia_less_silica_eV": -1.084, "slab_gap_eV": 4.296, "highest_filled_state_shares": {"Si": 0.0, "O": 0.94, "Hf": 0.01, "Al": 0.0, "P": 0.04}, "lowest_empty_state_shares": {"Si": 0.0, "O": 0.39, "Hf": 0.61, "Al": 0.0, "P": 0.0}, "threshold_shift_V": -0.937, "largest_force_left_eV_per_angstrom": 0.414, "dopants": {"Al": {"effective_coordination_number": 4.16, "oxygen_bond_angstrom": 1.798, "share_of_its_oxygens_on_Si": 0.36, "share_of_its_oxygens_on_Hf": 0.64}, "P": {"effective_coordination_number": 3.83, "oxygen_bond_angstrom": 1.537, "share_of_its_oxygens_on_Si": 0.12, "share_of_its_oxygens_on_Hf": 0.38}}, "Si_O_Si_bridges": 41, "oxygens_on_one_Si": 14, "O_O_bonds": 0}, "structure_from_the_learned_potentials": {"cell_angstrom": [10.5, 10.5, 29.0], "elements": "Si O O Si O O Si O O O O O O O O O O O Si Si O Si O O O O Si Si O O Si O O Si Si O Si O Si Si O O O O Si Si O O O O O O O Si Si O O O Si Si Si O O Si O O O Si O O O Si O Hf Hf O Hf O O O Hf O O Hf O O O O O O Hf Hf Hf O O O O Hf O Hf Hf O O Hf Hf O O Hf O Hf Hf O Hf O Hf O Hf O O O O O Hf O O Hf O O O Hf O O O O O O O O O O O Hf O Hf O Al O O O O P O O O O O O Al Al P Al O Al O O Al", "tags": "1101100101110010011011110110010001000101000001111001001000110110100010101112221221122122211212112222111212211222211211112211221211212112212211121111111111111111111111", "positions_angstrom": [[8.34, 6.87, 13.664], [3.475, 6.8, 9.808], [6.627, 9.704, 5.475], [9.61, 1.203, 11.058], [9.89, 2.098, 17.972], [6.718, 4.893, 7.669], [4.509, 2.993, 8.382], [5.894, 2.899, 9.21], [7.6, 8.615, 7.767], [10.171, 0.509, 12.45], [5.162, 5.796, 11.468], [9.343, 8.07, 13.015], [5.556, 5.339, 5.331], [1.045, 4.351, 5.992], [3.745, 10.076, 10.024], [8.348, 3.036, 8.332], [1.243, 9.675, 5.606], [7.386, 4.775, 10.252], [1.336, 5.148, 11.88], [0.204, 8.68, 6.382], [4.197, 8.185, 12.17], [6.735, 0.421, 11.406], [10.485, 6.02, 11.789], [7.394, 7.592, 19.958], [4.457, 6.346, 7.451], [7.529, 6.404, 12.351], [3.847, 6.792, 11.411], [7.862, 9.688, 6.552], [9.864, 2.401, 6.295], [1.561, 4.511, 10.404], [4.021, 10.445, 8.491], [7.293, 3.114, 5.884], [2.915, 6.08, 5.358], [1.284, 3.001, 9.952], [3.371, 5.82, 8.514], [4.822, 3.277, 6.802], [7.117, 3.914, 8.912], [9.947, 0.235, 9.755], [1.555, 5.878, 6.248], [6.687, 6.025, 11.022], [3.652, 4.265, 8.931], [3.831, 10.454, 5.371], [1.917, 5.953, 7.829], [3.85, 1.557, 8.581], [6.113, 4.17, 6.33], [3.524, 0.851, 11.058], [6.694, 7.244, 9.93], [2.607, 6.119, 12.199], [5.168, 1.016, 11.486], [1.891, 1.73, 6.224], [5.171, 9.845, 7.51], [2.521, 2.048, 10.517], [8.015, 0.734, 7.04], [0.844, 2.901, 6.728], [8.707, 7.281, 19.057], [9.223, 9.119, 5.874], [2.683, 10.059, 7.656], [0.941, 3.118, 8.342], [10.422, 9.225, 9.516], [7.462, 8.546, 9.41], [2.395, 0.167, 6.169], [8.176, 3.191, 13.78], [0.043, 5.303, 17.772], [8.362, 2.306, 6.861], [0.835, 8.63, 10.687], [4.749, 7.971, 5.452], [0.517, 7.113, 5.99], [4.431, 6.442, 5.837], [9.043, 8.288, 9.981], [0.293, 8.938, 7.989], [10.421, 2.535, 10.703], [5.069, 9.499, 5.911], [7.921, 10.082, 15.954], [6.398, 1.883, 19.546], [8.987, 3.978, 17.972], [3.62, 9.088, 21.849], [4.737, 7.34, 22.138], [6.102, 0.337, 23.61], [10.051, 6.999, 19.948], [3.618, 5.593, 21.85], [4.735, 0.338, 22.135], [2.677, 7.899, 16.366], [1.249, 3.956, 12.928], [7.401, 9.082, 23.239], [3.62, 2.091, 21.848], [4.92, 7.243, 19.864], [8.87, 5.586, 21.85], [6.146, 2.083, 21.652], [8.545, 0.332, 23.66], [7.991, 1.439, 11.099], [4.058, 9.543, 13.644], [2.152, 9.087, 23.242], [1.023, 5.488, 19.575], [3.296, 3.84, 23.662], [2.037, 4.966, 15.465], [6.024, 8.256, 17.547], [8.545, 3.831, 23.659], [4.735, 3.841, 22.136], [8.55, 7.334, 23.666], [7.397, 2.082, 23.236], [8.687, 9.82, 14.123], [5.182, 8.922, 15.056], [10.181, 3.889, 19.972], [2.149, 2.089, 23.238], [1.266, 6.379, 16.486], [0.853, 3.839, 23.612], [8.872, 9.082, 21.849], [9.421, 10.442, 18.099], [0.914, 9.894, 17.423], [9.989, 7.334, 22.141], [9.985, 3.834, 22.136], [0.9, 9.077, 21.658], [7.4, 5.583, 23.239], [10.219, 0.396, 19.886], [5.961, 9.124, 19.481], [3.301, 7.341, 23.669], [0.823, 2.137, 19.534], [5.286, 2.152, 18.012], [8.074, 5.896, 18.413], [2.188, 3.848, 19.225], [6.148, 9.08, 21.654], [6.108, 7.334, 23.612], [3.946, 3.547, 18.171], [0.17, 7.692, 15.599], [6.103, 3.837, 23.61], [2.149, 5.589, 23.242], [5.126, 0.351, 20.102], [0.896, 2.082, 21.654], [4.898, 5.395, 17.914], [6.257, 5.564, 19.503], [6.147, 5.584, 21.654], [4.994, 3.866, 20.002], [0.898, 5.583, 21.656], [7.458, 3.634, 19.238], [8.025, 4.036, 16.216], [3.296, 0.34, 23.66], [8.869, 2.082, 21.846], [10.498, 10.351, 14.82], [0.858, 7.334, 23.617], [0.854, 0.339, 23.611], [7.473, 0.196, 18.97], [4.006, 7.439, 17.778], [3.769, 9.228, 18.583], [9.986, 0.333, 22.136], [4.317, 1.102, 14.385], [6.651, 8.795, 15.971], [6.822, 9.854, 10.126], [10.205, 3.612, 15.296], [8.914, 5.576, 14.444], [1.926, 1.87, 14.608], [3.318, 1.569, 15.415], [3.078, 0.394, 16.357], [2.166, 9.461, 14.256], [3.541, 2.863, 16.188], [2.716, 0.35, 12.359], [2.477, 1.385, 18.825], [7.147, 10.238, 12.827], [1.216, 0.368, 13.504], [1.32, 3.652, 14.597], [8.772, 4.008, 14.839], [2.584, 10.387, 17.971], [2.299, 6.49, 18.425], [10.144, 7.639, 11.489], [9.027, 8.504, 18.084], [7.646, 7.9, 14.712], [1.146, 9.151, 15.732]]}, "structure_after_r2SCAN": {"cell_angstrom": [10.5, 10.5, 29.0], "elements": "Si O O Si O O Si O O O O O O O O O O O Si Si O Si O O O O Si Si O O Si O O Si Si O Si O Si Si O O O O Si Si O O O O O O O Si Si O O O Si Si Si O O Si O O O Si O O O Si O Hf Hf O Hf O O O Hf O O Hf O O O O O O Hf Hf Hf O O O O Hf O Hf Hf O O Hf Hf O O Hf O Hf Hf O Hf O Hf O Hf O O O O O Hf O O Hf O O O Hf O O O O O O O O O O O Hf O Hf O Al O O O O P O O O O O O Al Al P Al O Al O O Al", "tags": "1101100101110010011011110110010001000101000001111001001000110110100010101112221221122122211212112222111212211222211211112211221211212112212211121111111111111111111111", "positions_angstrom": [[8.201, 6.77, 13.648], [3.427, 6.817, 9.784], [6.627, 9.704, 5.475], [9.507, 1.209, 10.922], [9.28, 1.798, 17.751], [6.718, 4.893, 7.669], [4.509, 2.993, 8.382], [5.893, 2.902, 9.206], [7.6, 8.615, 7.767], [10.066, 0.456, 12.251], [5.089, 5.717, 11.384], [9.128, 8.004, 12.952], [5.556, 5.339, 5.331], [1.045, 4.351, 5.992], [3.716, 10.065, 10.01], [8.348, 3.036, 8.332], [1.243, 9.675, 5.606], [7.394, 4.77, 10.237], [1.293, 5.153, 11.823], [0.204, 8.68, 6.382], [4.158, 8.136, 12.102], [6.652, 0.431, 11.37], [10.455, 6.048, 11.774], [6.758, 7.271, 19.789], [4.457, 6.346, 7.451], [7.403, 6.311, 12.343], [3.806, 6.741, 11.37], [7.862, 9.688, 6.552], [9.864, 2.401, 6.295], [1.508, 4.538, 10.341], [4.021, 10.445, 8.491], [7.293, 3.114, 5.884], [2.915, 6.08, 5.358], [1.234, 3.008, 9.945], [3.371, 5.82, 8.514], [4.822, 3.277, 6.802], [7.117, 3.914, 8.912], [9.847, 0.25, 9.618], [1.555, 5.878, 6.248], [6.621, 5.978, 10.989], [3.652, 4.265, 8.931], [3.831, 10.454, 5.371], [1.917, 5.953, 7.829], [3.85, 1.557, 8.581], [6.113, 4.17, 6.33], [3.461, 0.841, 11.036], [6.648, 7.224, 9.922], [2.571, 6.093, 12.18], [5.094, 1.032, 11.464], [1.891, 1.73, 6.224], [5.171, 9.845, 7.51], [2.462, 2.044, 10.504], [8.015, 0.734, 7.04], [0.844, 2.901, 6.728], [8.059, 6.97, 18.872], [9.223, 9.119, 5.874], [2.683, 10.059, 7.656], [0.941, 3.118, 8.342], [10.359, 9.237, 9.495], [7.406, 8.532, 9.402], [2.395, 0.167, 6.169], [7.464, 3.464, 13.414], [-0.608, 5.07, 17.578], [8.362, 2.306, 6.861], [0.747, 8.674, 10.704], [4.749, 7.971, 5.452], [0.517, 7.113, 5.99], [4.431, 6.442, 5.837], [8.986, 8.293, 9.972], [0.293, 8.938, 7.989], [10.335, 2.548, 10.632], [5.069, 9.499, 5.911], [7.595, 9.885, 15.976], [5.762, 1.55, 19.337], [8.374, 3.681, 17.828], [2.959, 8.781, 21.64], [4.076, 7.032, 21.929], [5.441, 0.03, 23.401], [9.402, 6.693, 19.758], [2.957, 5.286, 21.64], [4.074, 0.031, 21.926], [2.105, 7.675, 16.162], [1.223, 3.897, 12.785], [6.74, 8.775, 23.03], [2.959, 1.784, 21.638], [4.273, 6.939, 19.655], [8.209, 5.278, 21.641], [5.485, 1.776, 21.443], [7.884, 0.025, 23.451], [7.894, 1.444, 11.006], [3.757, 9.414, 13.573], [1.491, 8.78, 23.033], [0.392, 5.214, 19.363], [2.635, 3.533, 23.453], [1.324, 4.776, 15.403], [5.497, 7.914, 17.381], [7.884, 3.524, 23.45], [4.074, 3.534, 21.926], [7.889, 7.027, 23.457], [6.736, 1.775, 23.027], [8.434, 9.638, 14.138], [4.907, 8.807, 14.96], [9.533, 3.596, 19.748], [1.488, 1.782, 23.028], [0.555, 6.239, 16.323], [0.192, 3.532, 23.402], [8.211, 8.775, 21.64], [8.826, 10.125, 17.857], [0.363, 9.614, 17.297], [9.328, 7.027, 21.932], [9.324, 3.527, 21.927], [0.24, 8.77, 21.449], [6.739, 5.276, 23.03], [9.554, 0.114, 19.698], [5.344, 8.833, 19.291], [2.64, 7.034, 23.459], [0.171, 1.821, 19.338], [4.614, 1.851, 17.841], [7.432, 5.582, 18.235], [1.521, 3.568, 19.019], [5.487, 8.773, 21.445], [5.447, 7.027, 23.403], [3.309, 3.292, 18.043], [-0.382, 7.676, 15.384], [5.442, 3.53, 23.401], [1.488, 5.282, 23.032], [4.485, 0.048, 19.901], [0.235, 1.775, 21.445], [4.279, 5.113, 17.719], [5.623, 5.278, 19.315], [5.486, 5.277, 21.444], [4.347, 3.591, 19.815], [0.237, 5.276, 21.447], [6.795, 3.315, 19.007], [7.728, 3.785, 15.947], [2.635, 0.033, 23.451], [8.208, 1.774, 21.637], [10.218, 10.268, 14.672], [0.197, 7.026, 23.408], [0.193, 0.032, 23.402], [6.833, -0.129, 18.764], [3.419, 7.134, 17.575], [3.233, 8.949, 18.348], [9.325, 0.026, 21.927], [3.975, 0.931, 14.452], [6.314, 8.549, 15.928], [6.744, 9.83, 10.116], [9.694, 3.126, 14.641], [8.791, 5.456, 14.415], [1.563, 1.695, 14.365], [2.83, 1.381, 15.313], [2.414, 0.2, 16.204], [1.822, 9.25, 14.034], [2.925, 2.694, 16.07], [2.606, 0.273, 12.28], [1.87, 1.095, 18.73], [7.058, 10.249, 12.794], [0.971, 0.226, 13.315], [0.892, 3.452, 14.379], [8.345, 3.869, 14.513], [2.018, 10.129, 17.848], [1.658, 6.255, 18.215], [10.054, 7.654, 11.477], [8.405, 8.166, 17.877], [7.379, 7.74, 14.664], [0.792, 9.002, 15.553]]}, "run_times": ["melt and quench of 2 cells with the learned potential PET-MAD, 64 runs (166 atoms): 2,057 to 5,194 s each on 4 vCPUs (AMD EPYC, Intel Xeon).", "r²SCAN relaxation, 127 runs (166 atoms): 99 to 726 s each on 16 vCPUs (AMD EPYC, Intel Xeon).", "HSE06 single point, 4 runs (166 atoms): 439 to 823 s each on 16 vCPUs (AMD EPYC, Intel Xeon)."]}